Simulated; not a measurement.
{"formula": "Rb2Cu2TiS4", "space_group": "P4_2/mcm", "property": "relaxed structure and ground state", "method": {"name": "vdW-DF3-opt2", "program": "VASP 6.6.1", "in_general": "The crystal is relaxed with density functional theory in VASP, a plane-wave PAW code, using vdW-DF3-opt2, a nonlocal van der Waals functional, with spin. DFT starts from a learned potential's guess (PET-MAD or PET-OMat) where that lies near the starting structure, and from the starting structure too where the guess goes far. A few collinear magnetic orders are tried wherever a moment survives, and the relaxation keeps the starting symmetry unless such an order lowers it. All this is at 0 K, for perfectly ordered crystals, without zero-point energy, spin–orbit coupling or a Hubbard U. VASP gives the energies, forces and stresses, and our own optimiser moves the atoms and the cell, with the stress corrected for the finite cutoff."}, "structure": {"cell": {"a": 5.562, "c": 13.093}, "sites": [["Rb", "4i", 0.2616, 0.2616, 0], ["Cu", "4e", 0, 0.5, 0.25], ["Ti", "2b", 0, 0, 0.25], ["S", "8o", 0.2394, 0.2394, 0.3481]], "relaxed_in": "vdW-DF3-opt2", "starting_structure": "a measured one from the Crystallography Open Database", "before_relaxation": {"space_group": "P4_2/mcm", "cell": {"a": 5.605, "c": 13.154}, "sites": [["Rb", "4i", 0.2631, 0.2631, 0], ["Cu", "4e", 0, 0.5, 0.25], ["Ti", "2b", 0, 0, 0.25], ["S", "8o", 0.2368, 0.2368, 0.348]]}}, "values": {"volume_Å3_per_atom": 22.5, "density_g_per_cm3": 3.89, "formation_energy_eV_per_atom": -1.14, "band_gap_eV": 1.6, "least_direct_gap_eV": 1.86, "magnetic_order": "none"}, "measured": ["Measured at 153 K: a = 5.605 Å and c = 13.154 Å (Huang and Ibers, Inorganic Chemistry, 2001; COD 4319681). The relaxed volume is 2.0% smaller. In the measured cell, the relaxed fractional coordinates put every atom within 0.03 Å of its measured place."], "notes_on_the_results": {"notes": ["Relaxed Rb₂Cu₂TiS₄: space group P4_2/mcm, 18 atoms in the primitive cell, 22.50 Å³ per atom, 3.89 g/cm³", "Neighbours: Rb has 8 S (4 at 3.42 and 4 at 3.43 Å) [RbS₈ cube]. Cu has 4 S at 2.35 Å and 2 Ti at 2.78 Å [CuS₄ tetrahedron, angles 104 to 114°]. Ti has 4 S at 2.28 Å and 4 Cu at 2.78 Å [TiS₄ tetrahedron]. S has 1 Ti at 2.28 Å, 2 Cu at 2.35 Å and 4 Rb (2 at 3.42 and 2 at 3.43 Å). The shortest Rb–Rb distance is 3.75 Å, Rb–Cu 3.82 Å, Rb–Ti 3.87 Å and Cu–Cu 3.93 Å.", "Formation energy: −1.140 eV per atom, from bcc Rb (space group Im-3m), fcc Cu (space group Fm-3m), ω-Ti (space group P6/mmm; vdW-DF3-opt2 puts this form 12 meV per atom lower than hcp Ti) and orthorhombic S₈ (space group Fddd).", "Magnetism: no moments survive from a start with parallel spins.", "Band gap (vdW-DF3-opt2): 1.60 eV, indirect, from M to Γ. The least direct gap is 1.86 eV, at Γ."]}, "run_times": {"this_calculation": ["VASP, vdW-DF3-opt2 single point, 2 runs (18 atoms): 71 s (64 k-points) and 5.7 min (16 k-points, spin-polarised, light settings) on 32 vCPUs (AMD EPYC).", "The learned potential PET-OMat, finite-difference Hessian to precondition DFT's relaxation (18 atoms): 9 s on 4 vCPUs (Intel Xeon).", "VASP, vdW-DF3-opt2 relaxation (18 atoms, 16 k-points, 3 steps): 3.5 min on 32 vCPUs (AMD EPYC).", "VASP, vdW-DF3-opt2 single point with band energies (18 atoms, 32 k-points, bands at 34 k-points): 3.3 min on 32 vCPUs (AMD EPYC).", "Together these used 7.3 vCPU-hours."]}}